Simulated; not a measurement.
{"formula": "Ti2AlN", "space_group": "P6_3/mmc", "property": "relaxed structure and ground state", "method": {"name": "PBE", "program": "dft", "in_general": "The crystal is relaxed with density functional theory in a plane-wave PAW code, using PBE, a GGA functional, with spin. DFT starts from a learned potential's guess (PET-MAD or PET-OMat) where that lies near the starting structure, and from the starting structure too where the guess goes far. A few collinear magnetic orders are tried wherever a moment survives, and the relaxation keeps the starting symmetry unless such an order lowers it. All this is at 0 K, for perfectly ordered crystals, without zero-point energy, spin–orbit coupling, a Hubbard U or long-range dispersion forces."}, "values": {"volume_Å3_per_atom": 13.23, "density_g_per_cm3": 4.29, "formation_energy_eV_per_atom": -1.172, "band_gap_eV": 0.0, "magnetic_order": "none"}, "structure": {"cell": {"a": 2.993, "c": 13.639}, "sites": [["Ti", "4f", "1/3", "2/3", 0.5854], ["Al", "2c", "1/3", "2/3", 0.25], ["N", "2a", 0, 0, 0]], "relaxed_in": "PBE", "starting_structure": "a calculated one from the Materials Project", "before_relaxation": {"space_group": "P6_3/mmc", "cell": {"a": 2.98, "c": 13.624}, "sites": [["Ti", "4f", "1/3", "2/3", 0.5858], ["Al", "2c", "1/3", "2/3", 0.25], ["N", "2a", 0, 0, 0]]}}, "notes_on_the_results": {"notes": ["Relaxed Ti₂AlN: space group P6_3/mmc, 8 atoms in the primitive cell, 13.23 Å³ per atom, 4.29 g/cm³", "Neighbours: Ti has 3 N at 2.08 Å, 3 Al at 2.83 Å and 9 Ti (3 at 2.90 and 6 at 2.99 Å). Al has 6 Ti at 2.83 Å and 6 Al at 2.99 Å [anticuboctahedron]. N has 6 Ti at 2.08 Å [NTi₆ octahedron].", "Formation energy: −1.172 eV per atom, from hcp Ti (space group P6_3/mmc), fcc Al (space group Fm-3m) and N₂ molecules.", "Magnetism: no moments. No lower state came from starting with parallel spins.", "Band gap (PBE): none, so it is a metal. The density of states at the Fermi level, averaged over about 0.1 eV, is 0.49 per eV per atom."]}, "run_times": {"this_calculation": ["PBE single point, 5 runs (8 atoms): from 6 s (432 k-points, light settings) to 13 s (1,156 k-points) on 4 vCPUs (Intel Xeon), summing to 53 s.", "PBE relaxation (8 atoms, 441 k-points, 6 steps): 16 s on 4 vCPUs (Intel Xeon).", "PBE single point with band energies (8 atoms, 507 k-points, bands at 174 k-points): 18 s on 4 vCPUs (Intel Xeon).", "Together these used 5.8 vCPU-minutes."]}}